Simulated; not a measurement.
{"property": "adsorption energy", "adsorbate": "BuOH", "adsorbate_name": "butanol", "adsorbate_formula": "C4H10O", "surface": "TiN(111), with a full layer of NH in the places of the next N", "series": ["Adsorption of water and the alcohols, ROH, on TiN(111), with a full layer of NH in the places of the next N, changing the group R", "Adsorption of butyl compounds, BuX, on TiN(111), with a full layer of NH in the places of the next N, changing the head group X", "Adsorption of BuOH on TiN(111), changing how the surface is ended"], "definition": "The energy of the slab with one adsorbate, less those of the relaxed clean slab and the free adsorbate, so that a negative one means binding. It has no zero-point, thermal or spin–orbit term.", "method": "Plane-wave PAW DFT, with a dipole correction and Gaussian smearing of 0.2 eV, extrapolated to none. r²SCAN+rVV10 relaxed the slabs at a cutoff of 570 eV with a shifted 2×2 mesh, and their energies are single points with a shifted 3×3 mesh. rev-vdW-DF2 and vdW-DF2 each relaxed the lowest structure and its references again, with no search of its own (so a looser form may be lower in it) and with the slab scaled to its own lattice, at 510 eV (570 for vdW-DF2). The free adsorbate is in a box, at Γ with 0.01 eV of smearing, relaxed from a conformer that the learned potential OrbMol chose. The DFT code's cutoffs are the middle of a smooth edge, and its single points have its search for lower electronic states. The slab's runs have no spin.", "slab": "The slab was cut from the bulk crystal, with 7 atomic layers, of which 4 are Ti. The lowest 3 are held at the bulk's places. A held layer of O covers its back. Its cell has 48 Ti, 48 N, 12 H and 12 O, and one adsorbate on one side, which is 1.08 per nm².", "search": "The learned potential PET-MAD with D3 and another learned potential proposed poses from 240 starts and 48 further moves. DFT took a few steps in 10 trials, and went on to relax 4. The search was for the whole molecule, and didn't look for its reactions, whose products may lie much lower. Starts were put in contact, so a barrier may lie between the gas and a structure here.", "known_errors": "This sort of face wasn't checked against measurements. On others r²SCAN+rVV10 mostly bound small adsorbates too strongly, with mean errors of 23% for atoms, radicals and CO on bare metals, 31% for other molecules there and 41% on bare conducting compounds. Against the RPA on its own structures, on Cu, Ru, Mo and TiN, r²SCAN+rVV10 bound molecules more strongly by 0.42 eV on average (44%, in 38 cases), and atoms and radicals by 0.45 eV (12%, in 17). rev-vdW-DF2 did so by 21% and 13%. In 70 random cases, two searches that were at least as thorough as this one differed by over 0.05 eV in five (by up to 1.2 eV, or about 50%), and in a sixth only one of them found a minimum with the molecule whole. So a lower structure is missed in a few per cent or more. In 25 cases, 1.3 to 2 times the area moved the energy by 0.02 eV on average (1%), and 0.19 at most. On ten metallic faces two more held layers moved CO's and O's energies by 0.06 eV on average (2%), and by 0.13 at most.", "notes": ["The full, ordered layer is an idealised ending."], "adsorption_energy_eV": {"r²SCAN+rVV10": -0.65, "rev-vdW-DF2": -0.54, "vdW-DF2": -0.5}, "agreement": "The 3 functionals agree on the sign. They span 0.15 eV, or 23% of r²SCAN+rVV10's value.", "log10_of_the_desorption_rate_per_s": {"about": "Only an estimate, which takes the binding energy for the barrier. Its prefactor of 1e16 per second is assumed, and could be off by two or three powers of ten. Each 0.1 eV of error in the energy is about another, and r²SCAN+rVV10 mostly binds too strongly, so the true rate is probably higher, and may lie outside the range. A reaction may come first.", "150 °C": {"r²SCAN+rVV10": 8, "range_over_the_functionals": [8, 10]}, "300 °C": {"r²SCAN+rVV10": 10, "range_over_the_functionals": [10, 12]}}, "in_r²SCAN+rVV10": {"geometry": {"about": "A bond here is a distance within 0.4 Å of the sum of two covalent radii, or 0.3 Å with H.", "binding": "No atom of it is within bonding distance of the surface. It donates 1 hydrogen bond and accepts 1 hydrogen bond.", "hydrogen_bonds_ang": [{"adsorbate O–H···N": 2.16}, {"surface N–H···O": 2.25}], "height_of_its_lowest_O_over_the_outermost_N_ang": 2.53, "its_most_changed_bonds_free_and_adsorbed_ang": {"O–H": [[0.96, 0.973]], "C–C": [[1.513, 1.524], [1.522, 1.524], [1.524, 1.524]]}, "largest_move_in_the_slab_but_for_H_ang": {"Ti": 0.03}, "shortest_distance_to_its_periodic_images_ang": 5.65}, "parts_of_the_energy_eV": {"straining_the_slab": 0.07, "straining_the_adsorbate": 0.02, "between_its_periodic_images_without_the_slab": 0.0, "joining_the_two_in_those_shapes": -0.74}, "rVV10's_term_within_the_whole_eV": -0.36, "bader_charges_e": {"net_on_the_adsorbate's_atoms": -0.03, "at_its_closest_bonds_before_and_after": {"adsorbate H (which had bonds to 1 O)": [0.56, 0.59], "surface N (which had bonds to 1 H and 3 Ti)": [-1.45, -1.47], "surface H (which had bonds to 1 N)": [0.35, 0.39], "adsorbate O (which had bonds to 1 C and 1 H)": [-1.12, -1.16]}}, "dipole_of_the_free_adsorbate_debye": 1.44, "work_function_clean_and_covered_eV": [2.49, 2.7], "d_band_centre_of_the_clean_site_from_the_fermi_level_eV": {"Ti": 1.08}, "other_relaxed_structures": [{"binding": "No atom of it is within bonding distance of the surface. It donates 1 hydrogen bond.", "energy_from_the_same_zero_eV": -0.64}], "structure": {"about": "In Å, from the slab's nearest atom, with z along the outward normal.", "cell_ang": [[10.347, 0.0, 0.0], [-5.174, 8.961, 0.0], [0.0, 0.0, 31.0]], "adsorbate": ["C 0.39 -4.15 2.53", "C 1.20 -2.85 2.51", "C 0.31 -1.62 2.40", "C 1.08 -0.30 2.50", "O 2.14 -0.19 1.56", "H -0.24 -4.24 1.65", "H 1.05 -5.02 2.56", "H -0.26 -4.19 3.41", "H 1.90 -2.86 1.66", "H 1.81 -2.78 3.41", "H -0.25 -1.65 1.46", "H -0.44 -1.63 3.20", "H 0.38 0.54 2.40", "H 1.55 -0.22 3.48", "H 1.76 -0.18 0.66"], "nearest_atoms_of_the_slab": ["H 0.00 0.00 0.00", "H 3.02 -1.59 0.03", "H 0.35 -3.09 0.03", "H 2.96 1.43 0.04", "N 0.34 -0.07 -0.96", "N 2.93 -1.57 -0.98", "H 0.33 -6.06 0.04", "H -2.30 -1.57 0.04", "H 2.92 -4.57 0.04", "N 2.93 1.43 -0.98", "H -2.28 -4.57 0.04", "N 0.33 -3.06 -0.98", "Ti 1.20 -1.56 -2.02", "N -2.25 -1.56 -0.98", "Ti 1.20 1.43 -2.03", "N 0.33 -6.05 -0.97", "N 2.92 -4.55 -0.97", "N -2.25 -4.55 -0.97", "H 0.33 2.91 0.05", "Ti 3.79 -0.07 -2.05", "H 5.46 -0.08 0.04", "H -2.29 1.41 0.04", "N 0.33 2.91 -0.97"]}}, "as_the_other_functionals_relaxed_it": {"rev-vdW-DF2": {"lattice_longer_by_percent": 0.1, "distance_from_its_H_to_Ti_ang": 3.1}, "vdW-DF2": {"lattice_longer_by_percent": 2.5, "binding": "No atom of it is within bonding distance of the surface, and it has no ordinary hydrogen bond.", "distance_from_its_H_to_H_ang": 2.0}}, "orbital_levels_from_the_vacuum_eV": {"about": "An empty level within 1.2 eV of the vacuum is left out.", "r²SCAN+rVV10": {"free_adsorbate": {"highest_filled": -6.48}}}, "runs_below": "They are those on the slab with its adsorbate, and any that ran out of memory. The references' had like inputs, and are left out with their warnings. The first steps were stopped after six on purpose, which the DFT code can call a failure.", "run_times": ["relaxations with a learned potential, and not DFT (135 atoms): 39 s on one shared H100.", "search for poses with the learned potential PET-MAD-S 1.6.0 and D3 (135 atoms): 1,238 s on 16 vCPUs (AMD EPYC).", "r²SCAN+rVV10 first steps from several poses in the DFT code, 3 runs (135 atoms): 503 to 1,013 s each on 8 vCPUs (AMD EPYC, Intel Xeon).", "r²SCAN+rVV10 relaxation, 4 runs (135 atoms): 92 to 1,721 s each on 8 vCPUs (AMD EPYC, Intel Xeon).", "run in the DFT code that needed more memory, 2 runs: 398 to 649 s each on 8 vCPUs (AMD EPYC).", "r²SCAN+rVV10 single point (135 atoms): 412 s on 16 vCPUs (AMD EPYC).", "r²SCAN+rVV10 single point, 2 runs (135 atoms): 808 to 851 s each on 8 vCPUs (Intel Xeon).", "rev-vdW-DF2 relaxation (135 atoms): 559 s on 8 vCPUs (AMD EPYC).", "rev-vdW-DF2 single point (135 atoms): 117 s on 8 vCPUs (AMD EPYC).", "vdW-DF2 relaxation (135 atoms): 680 s on 8 vCPUs (AMD EPYC).", "vdW-DF2 single point (135 atoms): 79 s on 16 vCPUs (AMD EPYC)."]}